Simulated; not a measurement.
{"formula": "Al2GeTe", "space_group": "I-42d", "property": "second-order optical susceptibility", "method": {"name": "r²SCAN perturbation theory to third order, for the electrons at low frequency with the ions held, on the structure from r²SCAN+rVV10", "program": "The DFT code, with our own scripts for the figures over directions", "known_error": "In our tests on CdTe, ZnGeP₂, GaAs and ZnO, whose gaps in r²SCAN are under 1.5 eV, the largest entries were 1.2, 1.2, 1.35 and 3.2 times those measured with infrared light (ZnO's by Zu et al., arXiv:2304.14532), and a smaller entry was far rougher."}, "notes": ["The response has local fields but no excitons, and keeps r²SCAN's own gap, which is about 1.3 eV on its k-mesh, though a mesh can miss the band edges.", "d is half of χ⁽²⁾, in Voigt's notation with x, y and z along a, b and c. Symmetry, and Kleinman's at low frequency, gives the entries that aren't listed, and all change sign in the inverted crystal.", "A powder's d is Kurtz and Perry's root mean square over orientations, which ignores phase matching. The largest d is a size, without its sign.", "A direction in square brackets is a lattice vector's.", "The values leave out spin–orbit coupling.", "The remaining notes are on the crystal's structure and ground state.", "The gap in r²SCAN+rVV10 is typically 20 to 30% too narrow, by our tests.", "With spin–orbit coupling a gap in r²SCAN+rVV10 is usually too narrow, so it needn't be nearer the real one than the gap without."], "structure": {"cell": {"a": 5.963, "c": 11.924}, "sites": [["Al", "8d", 0.207, 0.25, 0.125], ["Ge", "4a", 0, 0, 0], ["Te", "4b", 0, 0, 0.5]], "relaxed_in": "r²SCAN+rVV10", "starting_structure": "a calculated one from the Alexandria database"}, "values": {"powder_d_pm_per_V": 60.1, "largest_d_with_pump_and_harmonic_polarised_alike_pm_per_V": 82.2, "light_polarised_for_that_d": "along [221]", "d_pm_per_V": {"d14": -71.2}, "refractive_indices_for_light_polarised": {"across c": 3.174, "along c": 3.151}, "miller_ratio_pm_per_V": 0.082}, "ground_state": {"method": "r²SCAN+rVV10", "program": "dft", "energy_above_hull_meV_per_atom": 0, "magnetic_order": "none"}, "notes_on_the_results": {"notes": ["Miller's ratio is the powder's d over the cube of the mean linear susceptibility. The run bounds its own numerical error at 0.01 pm/V in an entry of d."]}, "run_times": {"this_property": ["r²SCAN DFPT Raman tensors and χ⁽²⁾ with their ground state (8 atoms, 4×4×4 k-mesh, 10×10×10 k-mesh for the density and further k-points of its own for the field's response): 9.6 min on 16 vCPUs (Intel Xeon)."]}}